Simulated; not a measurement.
{"formula": "CuC6H8O4·2H2O", "space_group": "P-1", "property": "magnetic ground state among collinear orders", "method": {"name": "r²SCAN+rVV10", "program": "dft", "known_error": "On insulators without a U in our tests, it told rightly whether a magnet has a net moment or is an antiferromagnet in 124 of 135, missed measured ordered moments by 0.4 μB on average, and gave an order to 9 of 22 that really have none. Its competing phases and elements may have used one too. Put on one zero, their energies agreed within 0.13 meV per atom in nine of ten, but about one magnetic run in fifty ended in another state."}, "notes": ["The moments are spins alone, and a site's is that within a sphere whose radius is about 0.4 of its atom's shortest bond.", "A label such as O1 counts that element's sites, in the structure's order.", "r²SCAN binds monovalent Cu in oxides too weakly against divalent Cu and the metal, by about 0.1 eV for each Cu atom in our test against measurement. So it makes Cu₂O unstable against CuO and Cu, though the real one is stable.", "Without a U, the gap in r²SCAN+rVV10 of a compound with moments on an open d shell can be several times too narrow."], "caution": "Some of these results are doubtful; see the notes after them.", "structure": {"cell": {"a": 3.719, "b": 4.735, "c": 11.396, "alpha": 82.76, "beta": 83.28, "gamma": 85.82}, "sites": [["Cu", "1a", 0, 0, 0], ["H", "2i", 0.1258, 0.7912, 0.4415], ["H", "2i", 0.2328, 0.6719, 0.6606], ["H", "2i", 0.2209, 0.4032, 0.3063], ["H", "2i", 0.2307, 0.3931, 0.0963], ["H", "2i", 0.3274, 0.2925, 0.5225], ["H", "2i", 0.4283, 0.0955, 0.1485], ["C", "2i", -0.0468, 0.5004, 0.3326], ["C", "2i", 0.0557, 0.3843, 0.5482], ["C", "2i", 0.1505, 0.2765, 0.7662], ["O", "2i", 0.0061, 0.6923, 0.1285], ["O", "2i", 0.376, 0.0777, 0.7448], ["O", "2i", 0.3348, 0.2041, 0.0755]], "relaxed_in": "r²SCAN+rVV10", "starting_structure": "a measured one from the Crystallography Open Database"}, "values": {"magnetic_order": "ferromagnetic", "kind_of_order_is_decided_in_this_method": false, "net_moment_μB_per_formula_unit": 1.0, "magnetisation_T": 0.059, "site_moments_μB": {"Cu": 0.7, "O1": 0.06, "O3": 0.03}, "list_of_orders": [{"order": "spins opposed in none of the Cu–Cu pairs at 3.72 Å, all at 4.73 Å and none at 11.40 Å", "energy_meV_per_magnetic_atom": -0.8}, {"order": "spins opposed in none of the Cu–Cu pairs at 3.72 Å, all at 4.73 Å and all at 11.40 Å", "energy_meV_per_magnetic_atom": -0.6}, {"order": "spins opposed in all of the Cu–Cu pairs at 3.72 Å, all at 4.73 Å and none at 11.40 Å", "energy_meV_per_magnetic_atom": -0.6}, {"order": "spins opposed in all of the Cu–Cu pairs at 3.72 Å, all at 4.73 Å and all at 11.40 Å", "energy_meV_per_magnetic_atom": -0.4}, {"order": "parallel spins", "energy_meV_per_magnetic_atom": 0}]}, "ground_state": {"method": "r²SCAN+rVV10", "program": "dft", "energy_above_hull_meV_per_atom": 115}, "notes_on_the_results": {"notes": ["By their coarse meshes of k-points, the list's energies can be several meV off.", "The lowest orders that were compared lie within 1 meV per magnetic atom of each other, so in this method the crystal would order only below about 10 K, if at all, unless other pairs of spins couple more strongly.", "Its volume ends 7% smaller than in the measured structure from which it began. The calculation leaves out thermal and zero-point expansion.", "The magnetic order is undecided, since the lowest states are too close to rank with confidence. One of them has opposed spins and no net moment, and the values are for another.", "No state is clearly lower than this one, of those found from 14 collinear starts. The list's distances and energies, per Cu, are from rougher runs with fewer k-points, on the structure relaxed from parallel spins. With the full k-points, and relaxed only where that promised a gain, the best other state lies 0.8 meV per Cu lower. That is so slight that parallel spins are shown by convention. The gap depends on the order: in r²SCAN+rVV10 and on the same k-points, another state, with opposed spins and no net moment, has a gap that is 0.20 eV wider. In the rougher runs, an opposed order at −0.6 meV per Cu has a gap in r²SCAN+rVV10 that is 0.28 eV wider than parallel spins'. The list leaves out further states, from −0.2 up."]}}